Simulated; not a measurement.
{"formula": "Ca3Al", "space_group": "Pnma", "property": "magnetic ground state among collinear orders", "method": {"name": "r²SCAN", "program": "dft", "known_error": "On metals with no moment on V to Ni or in an f shell in our tests, it told rightly whether a magnet has a net moment or is an antiferromagnet in 4 of 7, gave moments to 7 of 18 that have no magnetic order, and made weak magnets' moments several times too large. Its competing phases and elements may have used any of our builds. Put on one zero, their energies agreed within 0.13 meV per atom in nine of ten, but about one magnetic run in fifty ended in another state."}, "notes": ["The moments are spins alone, and a site's is that within a sphere whose radius is about 0.4 of its atom's shortest bond.", "A label such as Ca2 counts that element's sites, in the structure's order."], "caution": "Some of these results are doubtful; see the notes after them.", "values": {"magnetic_order": "antiferromagnetic", "kind_of_order_is_decided_in_this_method": true, "net_moment_μB_per_formula_unit": 0.0, "site_moments_μB": {"Ca2": [0.02, -0.02]}, "list_of_orders": [{"order": "the ground state's order (spins opposed in none of the Ca2–Ca2 pairs at 3.64 Å, all at 3.68 Å, none at 3.72 Å, all at 5.98 Å and all at 6.12 Å)", "energy_meV_per_magnetic_atom": -4.9}, {"order": "spins opposed in all of the Al–Ca1 pairs at 3.21 Å and all at 3.73 Å", "energy_meV_per_magnetic_atom": -1.4}, {"order": "spins opposed in none of the Ca2–Ca2 pairs at 3.68 Å, none at 5.98 Å and all at 6.12 Å", "energy_meV_per_magnetic_atom": -1.3}, {"order": "parallel spins", "energy_meV_per_magnetic_atom": 0}]}, "structure": {"cell": {"a": 8.877, "b": 9.876, "c": 6.381}, "sites": [["Ca", "4c", 0.0298, 0.25, 0.0968], ["Ca", "8d", 0.1698, 0.0621, 0.6274], ["Al", "4c", 0.3741, 0.25, 0.9425]], "relaxed_in": "r²SCAN", "starting_structure": "a calculated one from the Alexandria database"}, "ground_state": {"method": "r²SCAN", "program": "dft", "energy_above_hull_meV_per_atom": 29}, "notes_on_the_results": {"notes": ["By their coarse meshes of k-points, the list's energies can be several meV off.", "Spins are parallel out to 3.64 Å, and opposed in 1/3 of the Ca2–Ca2 pairs at 3.71 Å and in none at 4.71 Å. Each spin is spread over several atoms or lies between them. The spin density's absolute value adds up to 0.82 μB per formula unit, and the moments within atomic spheres, without their signs, to 0.04. The state that counts as parallel spins has a net moment of 0.96 μB per formula unit. DFT often gives a metal weak moments that the real one lacks, so this one's may not be real.", "This is the lowest state found from 24 collinear starts. The list's distances and energies, per magnetic atom, are from rougher runs with fewer k-points, on the structure relaxed from parallel spins. With the two compared states relaxed and with the full k-points, this state lies 6.8 meV per magnetic atom below parallel spins. Most of the moment lies outside the spheres of the atoms that count as magnetic, so these energies aren't couplings between those atoms' spins. The list leaves out the starts that lost their opposed spins, or that were compared only on other k-points, and some higher states. The atoms that count as magnetic here are 2/3 of the Ca."]}}